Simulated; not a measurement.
{"formula": "Y3MgAl8", "space_group": "R3m", "property": "Bader charges", "method": {"name": "r²SCAN, with Bader's analysis of the density", "program": "our DFT code", "known_error": "In our tests on over 100 crystals, our DFT code's and VASP's mean charges of an element differed by 0.01 e in the median, and by about 0.3 e at most, in perchlorates, where our DFT code's match a calculation with all the electrons."}, "notes": ["Sites are numbered by element in the order of the structure's list, and are given only where an element's atoms differ by 0.05 e or more.", "A Bader charge is not an oxidation state: in a salt it's usually smaller, and in an alloy it also counts how the atoms share the space.", "Our own script averages the atoms' charges, and gives any maximum of the density on a bond between two like atoms of a non-metal or metalloid to those atoms.", "Electrons between the atoms, as in an electride, count as an atom's unless the density has a maximum there."], "values": {"mean_charges_e": {"Y": 1.39, "Mg": 1.51, "Al": -0.71}, "charges_of_unlike_sites_e": {"Al1": -0.86, "Al2": -0.57, "Al3": -0.68, "Al4": -0.74}, "mean_basin_volumes_Å3": {"Y": 17.1, "Mg": 7.4, "Al": 22.3}}, "structure": {"cell": {"a": 5.526, "c": 26.926}, "sites": [["Y", "3a", 0, 0, 0], ["Y", "3a", 0, 0, 0.1275], ["Y", "3a", 0, 0, 0.504], ["Mg", "3a", 0, 0, 0.6276], ["Al", "3a", 0, 0, 0.314], ["Al", "3a", 0, 0, 0.8145], ["Al", "9b", 0.1662, 0.8338, 0.3974], ["Al", "9b", 0.1676, 0.8324, 0.8977]], "relaxed_in": "r²SCAN", "starting_structure": "a calculated one from the Alexandria database"}, "ground_state": {"method": "r²SCAN", "program": "our DFT code", "energy_above_hull_meV_per_atom": 23, "magnetic_order": "none"}, "run_times": {"this_property": ["Our DFT code, r²SCAN single point with Bader charges (12 atoms, 392 k-points): 33 s on 4 vCPUs (AMD EPYC)."]}}